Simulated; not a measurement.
{"formula": "PbPdF4", "space_group": "I4/mcm", "property": "dielectric response", "method": {"name": "r²SCAN perturbation theory, at 0 K", "program": "dft", "known_error": "In our tests of r²SCAN on salts of Pb or Bi, without spin–orbit coupling, the static permittivity was typically 17% from the measured one and up to 68% (12 crystals), and no electronic permittivity under 10 was compared with a measurement."}, "notes": ["The indices and the reflectance, at normal incidence, hold well below the gap and above the vibrations, and the polarisability is by Clausius and Mossotti's relation. A single permittivity is a mean over directions, and the single index and the reflectance follow from the mean electronic permittivity. The principal indices are listed lowest first, and the birefringence is their spread.", "Tensors have x along a and y in the plane of a and b, and a Born tensor is that of the atom at its site's listed position, with a row for each direction of the field.", "The listed frequencies are harmonic, at Γ and transverse, with each degenerate set given once. Stability away from Γ wasn't calculated.", "The remaining notes are on the crystal's structure and ground state.", "Without spin–orbit coupling, the gap in r²SCAN of a compound of Pb, Bi or Po can be far wider than the real one, as it is in PbTe and Bi₂Te₃.", "With spin–orbit coupling a gap in r²SCAN is usually too narrow, so it needn't be nearer the real one than the gap without."], "caution": "Some of these results are doubtful; see the notes after them.", "values": {"static_permittivity": 12.7, "electronic_permittivity": 3.46, "ionic_permittivity": 9.24, "refractive_index": 1.86, "principal_refractive_indices": [1.838, 1.838, 1.905], "birefringence": 0.067, "reflectance_below_the_gap": 0.091, "electronic_polarisability_Å3_per_formula_unit": 10.1, "static_permittivity_tensor": [[14.7, 0, 0], [0, 14.7, 0], [0, 0, 8.64]], "electronic_permittivity_tensor": [[3.38, 0, 0], [0, 3.38, 0], [0, 0, 3.63]], "born_charges_e": [{"site": "Pb", "mean": 3.37, "tensor": [[3.58, 0, 0], [0, 3.58, 0], [0, 0, 2.94]]}, {"site": "Pd", "mean": 1.89, "tensor": [[1.48, 1.13, 0], [1.13, 1.48, 0], [0, 0, 2.71]]}, {"site": "F", "mean": -1.31, "tensor": [[-1.26, 0.06, -0.54], [0.06, -1.26, -0.54], [-0.58, -0.58, -1.41]]}], "infrared_active_frequencies_cm-1": [79, 94, 123, 208, 222, 233, 456, 469], "permittivity_that_each_adds": [5.99, 0.14, 1.19, 0.0, 0.01, 1.1, 0.48, 0.33], "other_optical_frequencies_cm-1": [48, 86, 97, 103, 104, 173, 187, 195, 212, 225, 241, 306, 398, 467, 494, 495], "highest_polar_longitudinal_frequency_cm-1": 543}, "structure": {"cell": {"a": 5.897, "c": 10.783}, "sites": [["Pb", "4a", 0, 0, 0.25], ["Pd", "4d", 0, 0.5, 0], ["F", "16l", 0.1686, 0.6686, 0.1301]], "relaxed_in": "r²SCAN", "starting_structure": "a calculated one from the Materials Project"}, "ground_state": {"method": "r²SCAN", "program": "dft", "energy_above_hull_meV_per_atom": 0, "magnetic_order": "none"}, "notes_on_the_results": {"notes": ["Of the 9.24 that the ions add to the mean permittivity, 5.99 comes from the vibration at 79 cm⁻¹ (kinetic energy 44% Pd, 41% Pb and 15% F), 1.19 from that at 123 cm⁻¹ (47% Pb, 29% Pd and 24% F) and 1.10 from that at 233 cm⁻¹ (73% F and 27% Pd). The polar vibrations' mean frequency, weighted by what each adds and taken over inverse squares, is 93 cm⁻¹.", "The lowest optical vibration's kinetic energy is 82% Pb and 18% F, and the highest one's 100% F.", "With so narrow a gap the electronic permittivity can be far off.", "The structure's symmetry forbids piezoelectricity."]}, "run_times": {"this_property": ["r²SCAN DFPT Γ-point phonons, permittivity and Born charges with their ground state (12 atoms, 75 k-points, further k-points of its own for the field's response): 38 s on 16 vCPUs (Intel Xeon)."]}}